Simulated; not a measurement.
{"formula": "C15H6BrNO3", "space_group": "P-1", "property": "electric field gradients and quadrupole couplings", "method": {"name": "r²SCAN+rVV10", "program": "dft", "known_error": "In our tests on 74 crystals, 83 quadrupole couplings of various elements lay typically 10% from the measured ones, and within 25% four times in five, though small ones can be far off."}, "notes": ["The gradients are for atoms at rest. Vzz is the tensor's principal value of largest size. A coupling is the size of eQVzz/h, for the isotope's tabulated quadrupole moment Q (Stone, IAEA, INDC(NDS)-0833, 2021). A site's number counts its element's sites in the structure's order.", "Our tests had no ²H, and no ¹⁴N in a molecule. Where water or a CH₃, NH₃ or NH₄ group turns, a measured coupling is an average, and can be far smaller."], "caution": "Some of these results are doubtful; see the notes after them.", "structure": {"cell": {"a": 5.694, "b": 8.803, "c": 12.822, "alpha": 69.47, "beta": 77.56, "gamma": 78.84}, "sites": [["C", "2i", 0.0351, 0.2481, 0.3324], ["C", "2i", 0.0578, 0.268, 0.1372], ["C", "2i", 0.0824, 0.2895, 0.9337], ["C", "2i", 0.0952, 0.7716, 0.2317], ["C", "2i", 0.1053, 0.3127, 0.7394], ["C", "2i", 0.1165, 0.7981, 0.0364], ["C", "2i", 0.1338, 0.8263, 0.8311], ["C", "2i", 0.1456, 0.3066, 0.219], ["C", "2i", 0.1498, 0.8469, 0.6357], ["C", "2i", 0.1694, 0.3296, 0.0192], ["C", "2i", 0.1941, 0.3439, 0.8214], ["C", "2i", 0.2052, 0.8278, 0.1197], ["C", "2i", 0.2335, 0.8591, 0.9178], ["C", "2i", 0.2351, 0.8856, 0.7172], ["C", "2i", 0.4218, 0.9882, 0.6767], ["H", "2i", 0.1656, 0.7949, 0.296], ["H", "2i", 0.1928, 0.3549, 0.6524], ["H", "2i", 0.231, 0.8911, 0.5477], ["H", "2i", 0.3482, 0.4109, 0.8], ["H", "2i", 0.3588, 0.8956, 0.0961], ["H", "2i", 0.3737, 0.4277, 0.1087], ["O", "2i", 0.3254, 0.3945, 0.1929], ["O", "2i", 0.3322, 0.4186, 0.9911], ["O", "2i", 0.4097, 0.9334, 0.8905], ["N", "2i", 0.4319, 0.9249, 0.3685], ["Br", "2i", 0.1528, 0.2968, 0.4418]], "relaxed_in": "r²SCAN+rVV10", "starting_structure": "a measured one from the Crystallography Open Database"}, "values": {"sites": {"C1": {"Vzz_1e21_V_per_m2": -2.92, "asymmetry": 0.84}, "C2": {"Vzz_1e21_V_per_m2": 1.36, "asymmetry": 0.39}, "C3": {"Vzz_1e21_V_per_m2": 2.44, "asymmetry": 0.42}, "C4": {"Vzz_1e21_V_per_m2": 3.72, "asymmetry": 0.06}, "C5": {"Vzz_1e21_V_per_m2": 3.47, "asymmetry": 0.07}, "C6": {"Vzz_1e21_V_per_m2": 2.58, "asymmetry": 0.4}, "C7": {"Vzz_1e21_V_per_m2": 2.52, "asymmetry": 0.17}, "C8": {"Vzz_1e21_V_per_m2": -2.97, "asymmetry": 0.6}, "C9": {"Vzz_1e21_V_per_m2": 3.33, "asymmetry": 0.38}, "C10": {"Vzz_1e21_V_per_m2": 4.49, "asymmetry": 0.33}, "C11": {"Vzz_1e21_V_per_m2": 3.52, "asymmetry": 0.13}, "C12": {"Vzz_1e21_V_per_m2": 3.75, "asymmetry": 0.19}, "C13": {"Vzz_1e21_V_per_m2": 4.39, "asymmetry": 0.18}, "C14": {"Vzz_1e21_V_per_m2": -1.62, "asymmetry": 0.2}, "C15": {"Vzz_1e21_V_per_m2": -3.53, "asymmetry": 0.09}, "H1": {"Vzz_1e21_V_per_m2": 2.75, "asymmetry": 0.04, "isotope": "2H", "quadrupole_coupling_size_MHz": 0.19, "highest_NQR_line_MHz": 0.144}, "H2": {"Vzz_1e21_V_per_m2": 2.9, "asymmetry": 0.06, "isotope": "2H", "quadrupole_coupling_size_MHz": 0.201, "highest_NQR_line_MHz": 0.153}, "H3": {"Vzz_1e21_V_per_m2": 2.67, "asymmetry": 0.07, "isotope": "2H", "quadrupole_coupling_size_MHz": 0.185, "highest_NQR_line_MHz": 0.142}, "H4": {"Vzz_1e21_V_per_m2": 2.8, "asymmetry": 0.04, "isotope": "2H", "quadrupole_coupling_size_MHz": 0.194, "highest_NQR_line_MHz": 0.147}, "H5": {"Vzz_1e21_V_per_m2": 2.73, "asymmetry": 0.03, "isotope": "2H", "quadrupole_coupling_size_MHz": 0.189, "highest_NQR_line_MHz": 0.143}, "H6": {"Vzz_1e21_V_per_m2": 2.57, "asymmetry": 0.14, "isotope": "2H", "quadrupole_coupling_size_MHz": 0.177, "highest_NQR_line_MHz": 0.139}, "O1": {"Vzz_1e21_V_per_m2": 13.2, "asymmetry": 0.3, "isotope": "17O", "quadrupole_coupling_size_MHz": 8.18, "highest_NQR_line_MHz": 2.41}, "O2": {"Vzz_1e21_V_per_m2": -15.8, "asymmetry": 0.01, "isotope": "17O", "quadrupole_coupling_size_MHz": 9.79, "highest_NQR_line_MHz": 2.94}, "O3": {"Vzz_1e21_V_per_m2": -17.7, "asymmetry": 0.26, "isotope": "17O", "quadrupole_coupling_size_MHz": 10.9, "highest_NQR_line_MHz": 3.24}, "N": {"Vzz_1e21_V_per_m2": -7.71, "asymmetry": 0.11, "isotope": "14N", "quadrupole_coupling_size_MHz": 3.81, "highest_NQR_line_MHz": 2.96}, "Br": {"Vzz_1e21_V_per_m2": 78.1, "asymmetry": 0.15, "Vzz_axis": "towards a neighbouring C", "isotope": "79Br", "quadrupole_coupling_size_MHz": 583, "highest_NQR_line_MHz": 293}}}, "ground_state": {"method": "r²SCAN+rVV10", "program": "dft", "energy_above_hull_meV_per_atom": 308, "magnetic_order": "none"}, "notes_on_the_results": {"notes": ["By Löwdin's projections, Br's p orbital along the axis of Vzz holds 1.18 electrons, and the two across it 1.93 each on average. These counts move charge from anions to cations, so they compare only between sites with like neighbours, and to about 0.03 electron. In our tests such counts followed large changes of a gradient, but not always those of about 10%.", "Where the asymmetry is near 1, Vzz's sign and axis say little.", "The remaining notes are on the crystal's structure and ground state.", "In our tests on crystals of molecules, so narrow a gap in r²SCAN+rVV10 was typically 25 to 40% narrower than HSE06's, which may itself be too narrow."]}, "run_times": {"this_property": ["r²SCAN+rVV10 single point with electric field gradients (52 atoms, 80 k-points): 19 s on 16 vCPUs (AMD EPYC).", "r²SCAN+rVV10 single point (52 atoms, 80 k-points): 67 s on 16 vCPUs (Intel Xeon).", "Together these used 23 vCPU-minutes."]}}